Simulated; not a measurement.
{"formula": "IrSi3P3", "space_group": "P1", "property": "relaxed structure and formation energy", "method": {"name": "r²SCAN", "program": "dft", "known_error": "On compounds other than oxides and halides in our tests, it missed measured formation enthalpies by 0.06 eV per atom and volumes by 1.6% on average. Its competing phases and elements may have used any of our builds. Put on one zero, their energies agreed within 0.13 meV per atom in nine of ten, but about one magnetic run in fifty ended in another state."}, "notes": ["A learned potential took the relaxation's first steps, and DFT finished it. No distortion of lower symmetry was looked for, except any that an order of spins or orbitals brings, so the crystal may be unstable against one.", "The values with spin–orbit coupling rest on a further run, with no atom moved. All the others leave it out.", "The hull is built from a list of measured and predicted phases of these elements, in the same method. Most of those were relaxed by a learned potential and then loosely by DFT, which in a few left the potential's cell as it was.", "In our tests the cohesive energies of 22 transition metals missed by 0.4 eV per atom on average, and a compound carries its elements' errors in proportion.", "A label such as Si1 counts that element's sites, in the structure's order.", "The formation energy is relative to fcc Ir, diamond Si and black P (measured enthalpies usually start from red P or else from white P, which lies higher).", "The relaxed crystal is itself among the listed phases, one from the Materials Project.", "The gap in r²SCAN is typically 20 to 30% too narrow, by our tests."], "values": {"formation_energy_eV_per_atom": -0.418, "energy_above_hull_meV_per_atom": 114, "cohesive_energy_eV_per_atom": 4.89, "band_gap_eV": 1.13, "gap_is_direct": false, "least_direct_gap_eV": 1.69, "density_g_per_cm3": 5.25, "volume_Å3_per_atom": 16.68, "magnetic_order": "none", "formation_energy_with_spin_orbit_eV_per_atom": -0.414, "band_gap_with_spin_orbit_eV": 1.1, "least_direct_gap_with_spin_orbit_eV": 1.69, "dimensions_of_bonding": 3, "is_polar": true, "nearest_neighbours_Å": {"P–P": 2.21, "Si–P": 2.26, "Ir–Si": 2.37}, "neighbours": {"Ir": "3 Si (1 at 2.37, 1 at 2.43 and 1 at 2.45 Å) and 3 P (1 at 2.37, 1 at 2.38 and 1 at 2.43 Å)", "Si1 and Si3": "2 P at 2.26 to 2.31 Å, 1 Si at 2.33 to 2.34 Å and 1 Ir at 2.37 to 2.43 Å [more P from 3.24 Å]", "Si2": "1 P at 2.29 Å, 2 Si at 2.33 and 2.34 Å and 1 Ir at 2.45 Å [6 more P at 3.36 to 3.43 Å]", "P1 and P2": "1 P at 2.21 to 2.23 Å, 2 Si at 2.26 to 2.31 Å and 1 Ir at 2.38 to 2.43 Å", "P3": "2 P at 2.21 and 2.23 Å, 1 Si at 2.29 Å and 1 Ir at 2.37 Å"}, "lowest_mixture_of_other_formulas": [{"formula": "IrP3", "space_group": "Im-3", "share_of_atoms": 0.571, "formation_energy_eV_per_atom": -0.746, "structure_is_from": "the Materials Project"}, {"formula": "Si", "share_of_atoms": 0.429}], "energy_above_that_mixture_meV_per_atom": 8}, "measured": ["Measured on IrSi3P3 (Cm): smallest direct gap 1.8 eV (powder, diffuse reflectance)."], "structure": {"cell": {"a": 4.905, "b": 4.927, "c": 5.492, "alpha": 108.78, "beta": 108.03, "gamma": 95.23}, "sites": [["Ir", "1a", 0, 0, 0], ["Si", "1a", 0.2907, 0.8433, 0.3413], ["Si", "1a", 0.4159, 0.4029, 0.1381], ["Si", "1a", 0.5965, 0.5925, 0.8656], ["P", "1a", 0.1614, 0.7093, 0.6549], ["P", "1a", 0.7085, 0.1627, 0.6491], ["P", "1a", 0.8488, 0.2945, 0.3502]], "relaxed_in": "r²SCAN", "before_relaxation": {"source": "a calculated one from the Materials Project", "space_group": "P1", "cell": {"a": 4.905, "b": 4.924, "c": 5.488, "alpha": 108.77, "beta": 108.02, "gamma": 95.27}, "sites": [["Ir", "1a", 0, 0, 0], ["Si", "1a", 0.2913, 0.8435, 0.342], ["Si", "1a", 0.4163, 0.4036, 0.1388], ["Si", "1a", 0.596, 0.5918, 0.8649], ["P", "1a", 0.1613, 0.7083, 0.6545], ["P", "1a", 0.7084, 0.1628, 0.649], ["P", "1a", 0.8483, 0.2949, 0.3507]]}}, "notes_on_the_results": {"notes": ["The crystal lies 114 meV per atom above another structure of this formula, one from our own calculations in space group Cm. That structure has a formation energy of −0.533 eV per atom and 16.7 Å³ per atom, and is listed with 7 atoms in its primitive cell. On its own mesh of k-points, that structure's gap is 1.6 eV in r²SCAN.", "No moments survive from a start with parallel spins.", "The band gap is indirect, from a point near k = (0.14, 0.43, −0.57) to a point near k = (0.1, 0.02, 0.41). The least direct gap lies at the zone-boundary point k = (0, 0.5, −0.5). Here k is in the reciprocal axes of the conventional cell."]}, "run_times": {"relaxation_and_ground_state": ["r²SCAN single point, 2 runs (7 atoms): 6 s (4×4×4 k-mesh) and 17 s (96 k-points, spin-polarised) on 4 vCPUs (Intel Xeon).", "r²SCAN single point (7 atoms, 336 k-points): 2 s on one H100 GPU.", "r²SCAN relaxation (7 atoms, 96 k-points, 7 steps): 16 s on 4 vCPUs (Intel Xeon 6975P-C).", "r²SCAN single point with band energies, 2 runs (7 atoms, 96 k-points): 13 s (bands at 75 k-points) and 23 s (bands at 295 k-points) on 4 vCPUs (Intel Xeon).", "r²SCAN single point with band energies (7 atoms, 96 k-points, bands at 68 k-points): 4 s on 16 vCPUs (AMD EPYC).", "r²SCAN+SOC single point with band energies (7 atoms, 4×4×4 k-mesh, bands at 15 k-points): 6 s on 16 vCPUs (AMD EPYC).", "Together these used 7.7 vCPU-minutes and 2 s of an H100."]}}